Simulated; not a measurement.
{"formula": "Mg3V2Al18", "space_group": "Fd-3m", "property": "surface energy and work function", "of": {"face": "(1 1 0)", "termination": "1.5 Al (out of 5 Al), with half a plane of MgV at 1.19 Å, 2 Al at 1.37 Å, 3.5 Al (out of 5 Al) at 2.35 Å and Mg2VAl4 at 3.75 Å beneath it as cut"}, "method": {"name": "r²SCAN on a slab", "program": "dft", "known_error": "In our r²SCAN tests, work functions were 0.2 eV too low on average and up to 0.7 (37 faces of 16 crystals), and five elements' mean surface energies within 21% of measurement; compounds' are untested."}, "notes": ["The surface stress is rough: in our test on one face of a metal, it went from 0.8 to 1.9 N/m with the mesh and the thickness.", "The cut isn't flat, but goes round some atoms.", "The cut breaks 25.6 Mg–Al (3.10 to 3.21 Å), 24.3 Al–Al (2.69 to 2.82 Å), 4.0 V–Al (2.57 Å) and 1.3 Mg–Mg (3.13 Å) bonds per nm², for the two new faces together.", "The slab is bare and stoichiometric. A learned potential (PET-OMat) chose its cut and starting positions, from which r²SCAN relaxed it, with its middle held. A reconstruction may have been missed, and no other thickness was tried."], "structure": {"origin_choice": 2, "cell": {"a": 14.478}, "sites": [["Mg", "8a", 0.125, 0.125, 0.125], ["Mg", "16c", 0, 0, 0], ["V", "16d", 0.5, 0.5, 0.5], ["Al", "48f", 0.4856, 0.125, 0.125], ["Al", "96g", 0.0584, 0.0584, 0.3257]], "relaxed_in": "r²SCAN", "starting_structure": "a calculated one from the Materials Project", "slab": {"atoms": 92, "thickness_A": 10.2, "surface_cell": {"a": 10.24, "b": 14.48, "gamma": 90.0}}}, "values": {"surface_energy_J_per_m2": 1.36, "work_function_eV": 4.28, "tensile_surface_stress_averaged_over_directions_N_per_m": 1.8, "outer_atoms_move_out_from_slab_middle_A": {"Al": -0.19}}, "ground_state": {"method": "r²SCAN", "program": "dft", "energy_above_hull_meV_per_atom": 0, "magnetic_order": "none"}, "run_times": {"this_property": ["The learned potential PET-OMat, first guess at the structure, which DFT may not use (46 atoms): 10 s on 4 vCPUs (AMD EPYC).", "The learned potential PET-OMat, screening and relaxations of candidate slabs, 4 runs: from 97 s (at most 112 atoms, 1 face) to 5.3 min (at most 200 atoms, 5 faces) on 16 vCPUs (AMD EPYC), summing to 11 min.", "r²SCAN relaxation in a fixed cell, 5 runs (92 atoms, cell with vacuum): from 49 s (16 k-points, 5 steps) to 1.9 min (12 k-points, 6 steps) on 16 vCPUs (AMD EPYC), summing to 6.4 min.", "r²SCAN single point, 8 runs: from 49 s (92 atoms, 36 k-points, cell with vacuum) to 1.8 min (92 atoms, 24 k-points, cell with vacuum) on 16 vCPUs (AMD EPYC), summing to 11 min.", "Together these used 7.5 vCPU-hours.", "These runs were for 5 cuts of its faces together."]}}